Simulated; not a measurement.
{"material": "amorphous SiO₂/largely crystalline HfO₂ with an oxide layer of 75% Ge and 25% Ta", "family": "dipole layers between amorphous silica and largely crystalline hafnia", "design": {"dopant": "Ta", "codopant": "Ge", "share": 75}, "added_cations_1e14_per_cm2": {"Ge": 5.44, "Ta": 1.81}, "method": "Learned potentials made this structure. NEP89 quenched the two films, and PET-MAD relaxed them, and then, with every mass set to 25 u, melted the middle of the stack at 5000 K, held it at 3200 K for 4.5 ps, cooled it to 1400 K in 9 ps and then to 100 K, and relaxed it. r²SCAN at 500 eV (PAW, Γ point, dipole correction) then relaxed it for up to 12 steps, towards 0.12 eV/Å. Atoms tagged 0 stayed where the potentials put them, and those tagged 2 moved as one body. The undoped stacks' and crystalline oxides' values were calculated beforehand in the DFT code, with the same PAW files. A threshold shift is the vacuum step of a blank, which is the same stack with a layer of HfO₂, less this stack's.", "check_against_measurements": "This method missed its check: for six elements, differences between mean shifts were 0.32 V off, where 0.25 was allowed and predicting no change gives 0.44. That supports a large change's direction, and not its size. The other quantities are unchecked. No measured shift was compared for Ge.", "limits": "There is no silicon channel, gate metal or fixed charge, and the layer was put at the interface by hand. The potentials have no explicit long-range electrostatics. PET-MAD's energies favour large dipoles more than r²SCAN's do, so it probably exaggerates differences between layers. The slab's free faces can set its gap. The melt's height is fixed by an assumed volume for each oxide, which the added thickness mostly repeats.", "note": "This is one small glass. Its step scatters from glass to glass by 0.6 to 1.2 V, depending on the layer, so only the mean of many is a prediction. A state's shares are as the DFT code divides it among the atoms, and another division would give other shares.", "zero_of_the_shifts": "The blank only adds HfO₂ to HfO₂, which should shift nothing, yet its vacuum step lies 0.26 ± 0.05 V from that of the stack with no layer, for an unknown cause. So the zero of these shifts is unsure by about that much, and those from the blank were mostly more negative than the measured ones. This layer's mean shift is negative from the blank and positive from the stack with no layer, so the calculation doesn't show which way it moves a threshold.", "threshold_shift_of_all_cells_V": {"mean": -0.209, "standard_error": 0.072, "cells": 126, "mean_from_the_stack_with_no_layer": 0.06}, "r2SCAN": {"vacuum_step_hafnia_less_silica_eV": -2.121, "slab_gap_eV": 4.22, "highest_filled_state_shares": {"O": 0.96, "Si": 0.02, "Hf": 0.01, "Ge": 0.01, "Ta": 0.0}, "lowest_empty_state_shares": {"O": 0.39, "Si": 0.0, "Hf": 0.55, "Ge": 0.02, "Ta": 0.04}, "threshold_shift_V": 0.225, "largest_force_left_eV_per_angstrom": 0.103, "dopants": {"Ge": {"effective_coordination_number": 4.36, "oxygen_bond_angstrom": 1.78, "share_of_its_oxygens_on_Si": 0.29, "share_of_its_oxygens_on_Hf": 0.43}, "Ta": {"effective_coordination_number": 5.23, "oxygen_bond_angstrom": 1.944, "share_of_its_oxygens_on_Si": 0.2, "share_of_its_oxygens_on_Hf": 0.5}}, "Si_O_Si_bridges": 43, "oxygens_on_one_Si": 10, "O_O_bonds": 0}, "structure_from_the_learned_potentials": {"cell_angstrom": [10.5, 10.5, 29.0], "elements": "O O O O Si Si O Si Si Si Si O O Si O O O O Si O O O Si O O O Si Si O Si Si Si Si O O O O Si O O O Si O Si O O O O Si O O O O O O Si Si O Si O O O O O Si O O O O Si O O Hf O O O O O O O O O O O O O O Hf O Hf O Hf O O Hf O O O O O Hf Hf O Hf O O O O O Hf O Hf Hf Hf O Hf O Hf O Hf O O O O O O Hf Hf Hf O Hf O O O Hf Hf Hf O O O O Hf Hf O Ge O O O Ge Ge O Ta O Ge O Ge Ta O O O O Ge O O O O O O O", "tags": "1110011010111111010010010010010001010111011110111000001101001110101001011121111211222112221122121211212122222221122212121212111222121121211211121111111111111111111111111", "positions_angstrom": [[1.52, 3.748, 10.942], [7.29, 6.979, 12.906], [0.756, 4.601, 13.5], [1.158, 9.436, 7.141], [10.282, 9.322, 7.947], [8.533, 3.796, 11.655], [3.26, 0.005, 12.56], [3.871, 9.848, 6.455], [0.9, 3.359, 12.403], [7.702, 5.45, 6.406], [3.796, 0.213, 9.343], [2.828, 8.396, 11.154], [1.503, 6.272, 10.626], [8.042, 6.7, 11.51], [4.804, 10.036, 10.442], [9.83, 2.948, 12.13], [6.388, 6.367, 6.207], [0.724, 9.503, 11.944], [8.786, 3.986, 8.799], [4.925, 8.612, 6.285], [10.252, 4.626, 9.171], [4.45, 1.598, 8.776], [5.206, 7.167, 6.968], [9.044, 0.148, 11.681], [5.641, 7.363, 8.533], [8.546, 9.056, 5.367], [3.258, 6.103, 14.479], [4.771, 2.083, 7.263], [7.656, 3.997, 5.672], [1.222, 4.888, 9.816], [1.164, 9.407, 5.529], [3.706, 4.853, 7.863], [9.131, 0.048, 5.77], [4.971, 4.887, 8.922], [3.899, 6.18, 6.928], [8.114, 3.43, 10.129], [9.299, 10.493, 7.4], [6.594, 2.089, 13.098], [8.372, 9.116, 16.836], [4.274, 6.398, 10.795], [9.624, 7.906, 7.486], [9.839, 9.368, 11.066], [2.781, 6.384, 12.952], [9.036, 0.319, 13.338], [5.793, 1.167, 12.036], [0.422, 7.996, 5.121], [2.374, 0.318, 10.155], [6.884, 6.291, 10.461], [5.46, 6.242, 9.708], [3.931, 3.467, 7.031], [6.352, 2.299, 7.131], [4.395, 0.877, 6.22], [0.125, 0.099, 5.063], [2.744, 9.601, 5.27], [10.351, 0.735, 14.162], [2.22, 9.845, 11.462], [9.46, 7.758, 5.851], [9.002, 7.968, 11.146], [7.792, 2.586, 6.477], [8.871, 6.288, 5.63], [7.196, 3.456, 12.481], [7.83, 1.298, 13.752], [8.946, 5.367, 11.708], [8.246, 1.367, 5.488], [4.843, 10.369, 12.047], [8.867, 2.793, 7.689], [1.79, 2.252, 13.127], [2.251, 5.004, 8.562], [7.91, 5.144, 8.012], [2.835, 6.82, 11.399], [3.472, 9.816, 8.043], [10.339, 9.485, 9.535], [1.867, 2.589, 18.684], [3.905, 7.508, 14.978], [1.416, 9.521, 23.934], [7.897, 6.09, 17.294], [0.091, 5.918, 16.892], [0.727, 4.165, 18.389], [5.564, 6.085, 20.249], [6.658, 6.023, 23.937], [3.168, 9.569, 20.162], [5.68, 2.478, 16.841], [1.73, 7.771, 22.117], [9.474, 9.526, 23.884], [9.47, 6.03, 23.891], [3.107, 2.523, 20.261], [0.406, 2.553, 20.188], [5.511, 0.773, 23.505], [4.261, 4.28, 21.924], [8.103, 6.026, 22.415], [5.847, 0.434, 18.087], [4.41, 7.788, 19.772], [4.26, 0.773, 21.919], [6.986, 4.275, 22.121], [10.114, 8.006, 20.008], [6.985, 0.774, 22.121], [3.066, 6.026, 20.186], [4.216, 6.033, 23.882], [3.215, 4.333, 18.24], [8.211, 5.653, 20.175], [5.515, 4.275, 23.508], [4.57, 0.593, 19.877], [6.985, 7.775, 22.123], [4.531, 4.304, 19.814], [1.734, 0.773, 22.117], [9.513, 0.775, 21.931], [9.472, 2.524, 23.886], [6.659, 9.525, 23.937], [1.731, 4.277, 22.111], [2.848, 9.522, 22.401], [4.218, 9.526, 23.874], [9.828, 0.835, 19.815], [1.576, 1.316, 14.909], [0.268, 0.773, 23.512], [9.512, 4.277, 21.932], [5.51, 7.774, 23.509], [8.35, 2.619, 20.231], [0.269, 4.274, 23.512], [4.688, 10.145, 15.685], [0.266, 7.772, 23.515], [0.601, 9.687, 19.936], [1.415, 6.02, 23.935], [8.506, 9.603, 20.326], [1.415, 2.527, 23.928], [0.398, 6.155, 19.794], [8.531, 3.578, 17.79], [7.028, 2.357, 18.544], [2.851, 6.024, 22.403], [8.101, 9.525, 22.413], [4.218, 2.525, 23.873], [9.705, 4.216, 19.754], [6.659, 2.524, 23.932], [8.559, 7.7, 18.84], [3.515, 2.179, 15.783], [8.103, 2.524, 22.411], [1.861, 9.689, 18.051], [2.85, 2.526, 22.399], [5.733, 9.462, 20.103], [5.579, 2.411, 19.934], [9.513, 7.772, 21.931], [2.991, 7.788, 18.231], [1.854, 5.973, 18.332], [7.298, 9.422, 18.623], [4.26, 7.773, 21.921], [5.065, 8.756, 14.719], [0.968, 2.98, 15.895], [0.419, 8.19, 17.89], [2.073, 5.823, 15.566], [7.883, 7.896, 14.24], [4.59, 1.024, 16.733], [6.049, 7.624, 18.415], [9.32, 7.521, 16.968], [4.088, 4.72, 14.506], [7.874, 4.541, 16.423], [9.07, 4.373, 15.182], [4.968, 3.481, 15.39], [0.445, 4.676, 15.362], [6.346, 4.615, 15.647], [1.877, 10.23, 16.157], [8.327, 0.774, 18.45], [0.746, 0.967, 18.246], [6.912, 6.095, 18.975], [6.209, 4.459, 18.56], [5.483, 2.362, 14.184], [8.655, 9.326, 13.764], [3.386, 0.862, 18.13], [6.531, 8.056, 15.309], [9.188, 7.111, 15.096], [5.419, 9.223, 13.052]]}, "structure_after_r2SCAN": {"cell_angstrom": [10.5, 10.5, 29.0], "elements": "O O O O Si Si O Si Si Si Si O O Si O O O O Si O O O Si O O O Si Si O Si Si Si Si O O O O Si O O O Si O Si O O O O Si O O O O O O Si Si O Si O O O O O Si O O O O Si O O Hf O O O O O O O O O O O O O O Hf O Hf O Hf O O Hf O O O O O Hf Hf O Hf O O O O O Hf O Hf Hf Hf O Hf O Hf O Hf O O O O O O Hf Hf Hf O Hf O O O Hf Hf Hf O O O O Hf Hf O Ge O O O Ge Ge O Ta O Ge O Ge Ta O O O O Ge O O O O O O O", "tags": "1110011010111111010010010010010001010111011110111000001101001110101001011121111211222112221122121211212122222221122212121212111222121121211211121111111111111111111111111", "positions_angstrom": [[1.446, 3.964, 11.065], [7.136, 7.147, 12.862], [0.492, 4.74, 13.608], [1.158, 9.436, 7.141], [10.282, 9.322, 7.947], [8.444, 3.927, 11.653], [3.138, 0.196, 12.527], [3.871, 9.848, 6.455], [0.754, 3.542, 12.483], [7.702, 5.45, 6.406], [3.764, 0.234, 9.333], [2.75, 8.512, 11.228], [1.445, 6.433, 10.475], [7.958, 6.809, 11.518], [4.748, 10.11, 10.486], [9.724, 3.066, 12.138], [6.388, 6.367, 6.207], [0.631, 9.668, 11.945], [8.786, 3.986, 8.799], [4.925, 8.612, 6.285], [10.245, 4.628, 9.165], [4.45, 1.598, 8.776], [5.206, 7.167, 6.968], [8.906, 0.211, 11.686], [5.641, 7.363, 8.533], [8.546, 9.056, 5.367], [3.009, 6.332, 14.411], [4.771, 2.083, 7.263], [7.656, 3.997, 5.672], [1.195, 4.971, 9.801], [1.164, 9.407, 5.529], [3.706, 4.853, 7.863], [9.131, 0.048, 5.77], [4.941, 4.898, 8.955], [3.899, 6.18, 6.928], [8.074, 3.499, 10.135], [9.299, 10.493, 7.4], [6.414, 2.309, 13.054], [7.873, 9.381, 16.886], [4.195, 6.517, 10.744], [9.624, 7.906, 7.486], [9.758, 9.467, 11.065], [2.62, 6.382, 12.84], [8.837, 0.452, 13.331], [5.574, 1.473, 11.95], [0.422, 7.996, 5.121], [2.318, 0.371, 10.098], [6.825, 6.325, 10.479], [5.413, 6.273, 9.713], [3.931, 3.467, 7.031], [6.352, 2.299, 7.131], [4.395, 0.877, 6.22], [0.125, 0.099, 5.063], [2.744, 9.601, 5.27], [10.105, 0.962, 14.182], [2.131, 9.969, 11.452], [9.46, 7.758, 5.851], [8.931, 8.065, 11.171], [7.792, 2.586, 6.477], [8.871, 6.288, 5.63], [7.092, 3.655, 12.481], [7.593, 1.411, 13.666], [8.877, 5.49, 11.732], [8.246, 1.367, 5.488], [4.723, 10.611, 12.045], [8.867, 2.793, 7.689], [1.634, 2.455, 13.247], [2.251, 5.004, 8.562], [7.91, 5.144, 8.012], [2.746, 6.926, 11.328], [3.472, 9.816, 8.043], [10.291, 9.517, 9.54], [1.318, 2.91, 18.741], [3.575, 7.816, 14.761], [0.836, 9.841, 24.026], [7.526, 6.332, 17.416], [-0.145, 6.341, 16.937], [0.179, 4.502, 18.491], [5.022, 6.395, 20.32], [6.079, 6.342, 24.029], [2.622, 9.918, 20.189], [5.277, 2.742, 16.882], [1.151, 8.09, 22.209], [8.894, 9.846, 23.976], [8.89, 6.35, 23.983], [2.55, 2.833, 20.342], [-0.143, 2.87, 20.257], [4.931, 1.093, 23.597], [3.681, 4.6, 22.016], [7.523, 6.346, 22.507], [5.349, 0.764, 18.225], [3.909, 8.102, 19.859], [3.681, 1.093, 22.011], [6.406, 4.595, 22.213], [9.561, 8.348, 20.116], [6.406, 1.094, 22.213], [2.524, 6.333, 20.325], [3.637, 6.353, 23.974], [2.686, 4.648, 18.355], [7.655, 5.969, 20.273], [4.935, 4.594, 23.6], [4.032, 0.931, 19.959], [6.405, 8.095, 22.215], [4.003, 4.606, 19.913], [1.154, 1.093, 22.209], [8.933, 1.094, 22.023], [8.893, 2.844, 23.978], [6.08, 9.845, 24.029], [1.151, 4.597, 22.203], [2.269, 9.842, 22.493], [3.638, 9.845, 23.966], [9.302, 1.142, 19.918], [1.275, 1.589, 15.024], [-0.312, 1.092, 23.604], [8.932, 4.597, 22.024], [4.93, 8.094, 23.601], [7.796, 2.921, 20.346], [-0.311, 4.593, 23.604], [4.476, 10.256, 15.938], [-0.314, 8.091, 23.607], [0.057, 10.018, 20.162], [0.835, 6.339, 24.027], [7.946, 9.907, 20.412], [0.836, 2.846, 24.02], [-0.166, 6.483, 19.914], [8.072, 3.857, 17.958], [6.517, 2.673, 18.652], [2.271, 6.344, 22.496], [7.521, 9.844, 22.505], [3.638, 2.845, 23.965], [9.16, 4.53, 19.853], [6.08, 2.844, 24.024], [8.036, 8.01, 18.915], [3.253, 2.297, 15.643], [7.523, 2.844, 22.503], [1.39, 9.994, 18.181], [2.27, 2.846, 22.491], [5.188, 9.76, 20.17], [5.044, 2.739, 20.032], [8.933, 8.091, 22.023], [2.476, 8.07, 18.352], [1.344, 6.276, 18.526], [6.792, 9.72, 18.68], [3.68, 8.093, 22.013], [4.801, 9.029, 14.748], [0.795, 3.284, 16.101], [-0.128, 8.616, 18.039], [1.769, 6.166, 15.444], [7.591, 8.09, 14.226], [4.179, 1.265, 16.793], [5.543, 7.906, 18.47], [8.864, 7.821, 17.051], [3.828, 4.959, 14.641], [7.59, 4.797, 16.514], [8.875, 4.576, 15.391], [4.756, 3.681, 15.372], [0.236, 4.967, 15.46], [6.141, 4.804, 15.625], [1.539, 10.515, 16.293], [7.82, 1.073, 18.534], [0.248, 1.235, 18.367], [6.396, 6.386, 19.034], [5.684, 4.759, 18.634], [5.327, 2.601, 14.165], [8.508, 9.478, 13.871], [2.923, 1.263, 18.176], [6.202, 8.153, 15.257], [8.789, 7.29, 15.215], [5.35, 9.61, 13.169]]}, "run_times": ["melt and quench of 2 cells with the learned potential PET-MAD, 64 runs (169 atoms): 2,138 to 6,758 s each on 4 vCPUs (AMD EPYC, Intel Xeon).", "r²SCAN relaxation, 127 runs (169 atoms): 109 to 902 s each on 16 vCPUs (AMD EPYC, Intel Xeon).", "HSE06 single point, 4 runs (169 atoms): 449 to 876 s each on 16 vCPUs (AMD EPYC, Intel Xeon)."]}